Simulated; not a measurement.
{"formula": "La2YHfN4", "space_group": "P2/m", "property": "orbital make-up of the electronic states", "method": {"name": "r²SCAN, with Löwdin's projections of the states", "program": "our DFT code", "known_error": "In our tests on 61 crystals, our DFT code and VASP agreed within 0.05 eV on a centre and 1 point on a share nine times in ten, but another choice of orbitals often changes a share by 10 to 60% of itself, and typically moves a centre by 0.1 eV, or by 0.3 for an early metal's d and 0.7 for a metal's p."}, "notes": ["Our DFT code projects the states on free atoms' orbitals, made orthogonal by Löwdin's method, and our own script averages over energy, so counts and shares are approximate.", "A shell's centre is the mean energy of the middle 80% of its filled states, over all its element's atoms, and its marks are the means around their 10% and 90% points. Its count includes its share of the bonds, so a formally empty shell has one too.", "What a shell has below the lowest energy that is counted, as in the 2s bands of N, O and F, is left out, so its count can be short.", "Energies are from the Fermi level, and states are counted down to −12 eV. A shell may have gaps between its marks, so its centre is a mean and needn't be a level. Weight in a distant band can pull a mark far out, and the centre too.", "Densities of states are of both spins, and are converged to about 5%, except beside narrow peaks and in dips. Those at the Fermi level are averaged over about 0.1 eV, so beside a steep edge they take in its tail.", "The rest of the states lies in shells that aren't named, such as most elements' outer s, or in no orbital, as between the atoms. Most metals' empty p shells aren't projected on, so their neighbours' counts and shares take in part of that weight.", "The d shells of La and Y are wide enough to take in part of the neighbours' states, so their weight in the filled states and at the Fermi level can be too high.", "The f shell of La is empty in the free atom, so its count is mixed in from other states, and its weight in the filled states and at the Fermi level depends much on the projection.", "These states are calculated without spin–orbit coupling, which would split Hf 5d."], "structure": {"cell": {"a": 6.027, "b": 3.467, "c": 6.203, "beta": 108.76}, "sites": [["La", "1a", 0, 0, 0], ["La", "1e", 0.5, 0.5, 0], ["Y", "1f", 0, 0.5, 0.5], ["Hf", "1g", 0.5, 0, 0.5], ["N", "2m", 0.2575, 0, 0.7177], ["N", "2n", 0.2758, 0.5, 0.2872]], "relaxed_in": "r²SCAN", "starting_structure": "a calculated one from the Alexandria database"}, "values": {"filled_shells": {"La 5d": {"electrons_per_atom": 1.5, "centre_eV": -2.95, "lower_mark_eV": -4.6, "upper_mark_eV": -0.7}, "La 4f": {"electrons_per_atom": 0.2, "centre_eV": -2.54, "lower_mark_eV": -4.2, "upper_mark_eV": -0.9}, "Y 4d": {"electrons_per_atom": 1.4, "centre_eV": -3.06, "lower_mark_eV": -4.5, "upper_mark_eV": -1.5}, "Hf 5d": {"electrons_per_atom": 2.0, "centre_eV": -3.43, "lower_mark_eV": -4.5, "upper_mark_eV": -1.7}, "N 2p": {"electrons_per_atom": 4.1, "centre_eV": -3.09, "lower_mark_eV": -4.5, "upper_mark_eV": -2.0}}, "states_at_the_fermi_level_per_eV_per_atom": 0.17, "mean_states_per_eV_per_atom_in_ranges_from_the_fermi_level": {"−1.5 to 0 eV": 0.084, "−0.3 to 0 eV": 0.16, "0 to 0.3 eV": 0.22, "0 to 1.5 eV": 0.29}, "shares_at_the_fermi_level_percent": {"La 5d": 49, "N 2p": 17, "Hf 5d": 13, "Y 4d": 11, "La 4f": 8, "the rest": 2}, "states_at_the_fermi_level_per_eV_per_atom_of_its_element": {"La 5d": 0.34, "La 4f": 0.053, "Y 4d": 0.15, "Hf 5d": 0.19, "N 2p": 0.059}}, "ground_state": {"method": "r²SCAN", "program": "our DFT code", "energy_above_hull_meV_per_atom": 39, "magnetic_order": "none"}, "notes_on_the_results": {"notes": ["Within 1.5 eV of the Fermi level the density of states, per eV and atom and averaged over about 0.1 eV, is highest (0.38) at +1.25 eV. Within 1.5 eV of the Fermi level it is lowest (0.006) at −1.40 eV."]}, "run_times": {"this_property": ["Our DFT code, r²SCAN single point with density of states (8 atoms, 360 k-points, 2,508-point k-mesh for the density of states): 25 s on 16 vCPUs (AMD EPYC)."]}}